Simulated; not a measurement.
{"formula": "CsYHgSe3", "space_group": "Cmcm", "property": "relaxed structure and ground state", "method": {"name": "r²SCAN+D4", "program": "dft", "in_general": "The crystal is relaxed with density functional theory in a plane-wave PAW code, using r²SCAN+D4, with spin. That is r²SCAN, a meta-GGA functional, with the D4 correction for dispersion forces. DFT starts from a learned potential's guess (PET-MAD or PET-OMat) where that lies near the starting structure, and from the starting structure too where the guess goes far. A few collinear magnetic orders are tried wherever a moment survives, and the relaxation keeps the starting symmetry unless such an order lowers it. All this is at 0 K, for perfectly ordered crystals, without zero-point energy, spin–orbit coupling or a Hubbard U. D4 adds an attraction between pairs of atoms, whose strength goes by their elements, their numbers of neighbours and their estimated charges, and a term for triples. For many elements the pairs' strength can change abruptly with the number of neighbours, which put steps of up to 40 meV per atom in the energies of their measured crystals as we scaled the cells. Such steps turned up with Be, Na, Mg, K, Ca, Cr, Mn, Fe, Co, Ni, Rb, Sr, Tc, Ru, Pd, In, Sn, Cs, Ba, Eu, Re, Os, Tl and Pb, though seldom with some of them. Smaller ones, of up to about 7 meV per atom, also turned up with some of the other elements, most often Mo and W."}, "notes": ["The dispersion term of r²SCAN+D4 can change abruptly with an atom's number of neighbours. As we scaled measured crystals' cells, this put steps of up to 5 meV per atom in the energies of some with Cs. We didn't check this crystal or its elements' references for such a step. One could make its cell and energy wrong."], "values": {"volume_Å3_per_atom": 31.37, "density_g_per_cm3": 5.82, "formation_energy_eV_per_atom": -1.452, "band_gap_eV": 1.87, "least_direct_gap_eV": 1.87, "magnetic_order": "none"}, "structure": {"cell": {"a": 4.252, "b": 15.985, "c": 11.077}, "sites": [["Cs", "4c", 0, 0.2565, 0.25], ["Y", "4a", 0, 0, 0], ["Hg", "4c", 0, 0.5487, 0.25], ["Se", "4c", 0, 0.9407, 0.25], ["Se", "8f", 0, 0.3791, 0.5404]], "relaxed_in": "r²SCAN+D4", "starting_structure": "a measured one from the Crystallography Open Database", "before_relaxation": {"space_group": "Cmcm", "cell": {"a": 4.223, "b": 15.839, "c": 10.997}, "sites": [["Cs", "4c", 0, 0.2563, 0.25], ["Y", "4a", 0, 0, 0], ["Hg", "4c", 0, 0.5472, 0.25], ["Se", "4c", 0, 0.9399, 0.25], ["Se", "8f", 0, 0.3784, 0.5416]]}}, "measured": ["Measured at 153 K: a = 4.223 Å, b = 15.839 Å and c = 10.997 Å (Mitchell et al., Inorganic Chemistry, 2003; COD 4313795). The relaxed volume is 2.4% larger. In the measured cell, the relaxed fractional coordinates put every atom within 0.03 Å of its measured place."], "notes_on_the_results": {"notes": ["Relaxed CsYHgSe₃: space group Cmcm, 12 atoms in the primitive cell, 31.37 Å³ per atom, 5.82 g/cm³", "Neighbours: Cs has 8 Se (2 at 3.63, 2 at 3.77 and 4 at 3.82 Å). Y has 6 Se (4 at 2.91 and 2 at 2.93 Å) [YSe₆ octahedron, angles 86 to 94°]. Hg has 4 Se (2 at 2.59 and 2 at 2.74 Å) [HgSe₄ tetrahedron, angles 102 to 127°]. Se1 has 2 Hg at 2.74 Å, 2 Y at 2.93 Å and 2 Cs at 3.63 Å. Se2 has 1 Hg at 2.59 Å, 2 Y at 2.91 Å and 3 Cs (1 at 3.77 and 2 at 3.82 Å). The shortest Y–Hg distance is 3.58 Å and Cs–Hg 3.94 Å.", "Formation energy: −1.452 eV per atom, from bcc Cs (space group Im-3m), hcp Y (space group P6_3/mmc, ferromagnetic in r²SCAN+D4, unlike the real metal; the moments lower it by about 40 meV per atom), solid Hg (space group R-3m) and trigonal Se (space group P3_121).", "Magnetism: no moments survive from a start with parallel spins.", "Band gap (r²SCAN+D4): 1.87 eV, direct, at Γ."]}, "run_times": {"this_calculation": ["r²SCAN+D4 single point, 2 runs (12 atoms): 14 s (120 k-points) and 16 s (24 k-points, spin-polarised) on 4 vCPUs (AMD EPYC).", "r²SCAN+D4 relaxation (12 atoms, 24 k-points, 6 steps): 17 s on 4 vCPUs (AMD EPYC).", "r²SCAN+D4 single point with band energies (12 atoms, 24 k-points, bands at 49 k-points): 19 s on 16 vCPUs (Intel Xeon).", "r²SCAN+D4 single point with band energies (12 atoms, 24 k-points, bands at 4 k-points): 9 s on 4 vCPUs (AMD EPYC).", "Together these used 8.8 vCPU-minutes."]}}